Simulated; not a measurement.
{"formula": "(NO2)BF4", "space_group": "P2_1/c", "property": "spin–orbit splittings at the band edges", "method": {"name": "r²SCAN with spin–orbit coupling", "program": "dft", "known_error": "In our tests on 11 semiconductors with no atom heavier than tellurium, r²SCAN's split-off energies were typically 5% under the measured ones (in Carrier and Wei, arXiv:cond-mat/0403409), while its gaps are usually too narrow, and its spin splittings have had only one test against measurement (Sakano et al., arXiv:1205.3005)."}, "notes": ["The bands, and so the gap, were made self-consistent with spin–orbit coupling, with no atom moved.", "The crystal has an inversion, which with time reversal keeps every level twofold, so no band's spins are split.", "Coordinates of k are in the reciprocal axes of the conventional cell.", "The remaining notes are on the crystal's structure and ground state.", "In a crystal of molecules, the gap in r²SCAN+rVV10 was typically 35 to 45% narrower than by G₀W₀ in our tests."], "structure": {"cell": {"a": 6.394, "b": 6.735, "c": 8.971, "beta": 102.97}, "sites": [["B", "4e", 0.2343, 0.1907, 0.4931], ["N", "4e", 0.2695, 0.7235, 0.2679], ["O", "4e", 0.1717, 0.6591, 0.3443], ["O", "4e", 0.3689, 0.7126, 0.6921], ["F", "4e", 0.0443, 0.2062, 0.9321], ["F", "4e", 0.2149, 0.0911, 0.6265], ["F", "4e", 0.276, 0.0545, 0.3852], ["F", "4e", 0.4037, 0.1728, 0.0295]], "relaxed_in": "r²SCAN+rVV10", "starting_structure": "a measured one from the Crystallography Open Database"}, "values": {"r²SCAN_gap_without_the_coupling_eV": 4.17, "r²SCAN_gap_with_the_coupling_eV": 4.16, "valence_top_at": "zone-boundary point k = (0, 0.5, 0)", "conduction_bottom_at": "zone-boundary point k = (0.5, 0, 0)", "valence_spin_splitting_meV": 0, "valence_spin_splitting_coefficient_α_eV_Å": 0, "conduction_spin_splitting_meV": 0, "conduction_spin_splitting_coefficient_α_eV_Å": 0}, "ground_state": {"method": "r²SCAN+rVV10", "program": "dft", "energy_above_hull_meV_per_atom": 0, "magnetic_order": "none"}, "notes_on_the_results": {"notes": ["Without the coupling, neither edge is a threefold level that lies clear of the other bands, so no split-off energy is given."]}, "run_times": {"this_property": ["r²SCAN single point (32 atoms, 24 k-points): 16 s on 4 vCPUs (Intel Xeon 6975P-C).", "r²SCAN single point (32 atoms, 96 k-points): 18 s on 16 vCPUs (Intel Xeon).", "r²SCAN single point with band energies, 2 runs (32 atoms, 24 k-points): 11 s (bands at 31 k-points) and 20 s (bands at 85 k-points) on 16 vCPUs (Intel Xeon).", "r²SCAN+SOC single point with band energies (32 atoms, 24 k-points, with a search for the band edges over many further k-points): 26 s on 16 vCPUs (Intel Xeon).", "Together these used 21 vCPU-minutes."]}}